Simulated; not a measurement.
{"formula": "C16H14Cl3N3O", "space_group": "P-1", "property": "effective masses", "method": {"name": "r²SCAN+rVV10 without spin–orbit coupling or phonons, as the bare bands' conductivity masses, averaged over each edge's carriers at 300 K", "program": "The DFT code and BoltzTraP2 26.3.1"}, "notes": ["A carrier's mass is the harmonic mean over directions.", "The distance to the next band is the least at one k-point, among the states within 0.1 eV of the edge.", "Coordinates of k are in the reciprocal axes of the conventional cell.", "The remaining notes are on the crystal's structure and ground state.", "In a crystal of molecules, the gap in r²SCAN+rVV10 was typically 35 to 45% narrower than by G₀W₀ in our tests."], "structure": {"cell": {"a": 7.569, "b": 9.478, "c": 10.832, "alpha": 89.54, "beta": 87.98, "gamma": 90.09}, "sites": [["C", "2i", 0.0316, 0.2609, 0.0746], ["C", "2i", 0.0177, 0.5547, 0.2989], ["C", "2i", 0.0407, 0.7967, 0.5408], ["C", "2i", 0.0337, 0.3164, 0.3942], ["C", "2i", 0.0548, 0.0957, 0.7838], ["C", "2i", 0.0407, 0.0186, 0.1563], ["C", "2i", 0.0649, 0.5639, 0.6368], ["C", "2i", 0.0512, 0.8537, 0.8639], ["C", "2i", 0.2045, 0.2491, 0.0333], ["C", "2i", 0.2177, 0.7896, 0.5045], ["C", "2i", 0.2313, 0.0745, 0.7442], ["C", "2i", 0.2189, 0.0107, 0.1136], ["C", "2i", 0.2441, 0.5622, 0.5984], ["C", "2i", 0.2983, 0.1237, 0.0532], ["C", "2i", 0.3099, 0.9468, 0.766], ["C", "2i", 0.3205, 0.6725, 0.5314], ["H", "2i", 0.0401, 0.1137, 0.4823], ["H", "2i", 0.044, 0.6435, 0.9392], ["H", "2i", 0.1537, 0.7604, 0.2046], ["H", "2i", 0.1543, 0.5446, 0.2648], ["H", "2i", 0.2689, 0.3358, 0.9837], ["H", "2i", 0.3071, 0.1594, 0.7014], ["H", "2i", 0.288, 0.7457, 0.8416], ["H", "2i", 0.2944, 0.9149, 0.1279], ["H", "2i", 0.3223, 0.4712, 0.6232], ["H", "2i", 0.3903, 0.6112, 0.9845], ["H", "2i", 0.4344, 0.1172, 0.019], ["H", "2i", 0.4464, 0.9263, 0.7387], ["H", "2i", 0.4577, 0.6692, 0.5002], ["H", "2i", 0.4352, 0.52, 0.8663], ["O", "2i", 0.3593, 0.5957, 0.8986], ["N", "2i", 0.0238, 0.7782, 0.2318], ["N", "2i", 0.0679, 0.3287, 0.7123], ["N", "2i", 0.224, 0.841, 0.8239], ["Cl", "2i", 0.2574, 0.3068, 0.3547], ["Cl", "2i", 0.3116, 0.9314, 0.4248], ["Cl", "2i", 0.4242, 0.6715, 0.1728]], "relaxed_in": "r²SCAN+rVV10", "starting_structure": "a measured one from the Crystallography Open Database"}, "values": {"electron_mass_mₑ": 5.6, "electron_masses_by_direction_mₑ": {"at 4° from b": 2.2, "at 6° from [10−1]": 17, "at 24° from [101]": 42}, "electron_density_of_states_mass_mₑ": 8.4, "effective_density_of_conduction_states_at_300_K_per_cm3": 6.1e+20, "conduction_bottom_at": "zone-boundary point k = (0.5, 0, 0)", "distance_to_the_next_conduction_band_eV": 0.0, "hole_mass_mₑ": 4.4, "hole_masses_by_direction_mₑ": {"at 11° from [01−1]": 1.8, "at 19° from [111]": 11, "at 17° from [1−1−1]": 48}, "hole_density_of_states_mass_mₑ": 6.5, "effective_density_of_valence_states_at_300_K_per_cm3": 4.2e+20, "valence_top_at": "zone-boundary point k = (0, 0, 0.5)", "distance_to_the_next_valence_band_eV": 0.04}, "ground_state": {"method": "r²SCAN+rVV10", "program": "dft", "energy_above_hull_meV_per_atom": 288, "magnetic_order": "none"}, "notes_on_the_results": {"on_the_method": {"known_error": "We have no test on crystals of molecules or on bands as narrow as its electrons' and holes', whose masses depend strongly on the functional, and whose real carriers often hop as small polarons."}}, "run_times": {"this_property": ["r²SCAN+rVV10 single point with band energies, 6 runs (74 atoms, 12 k-points): from 7 s (bands at 2 k-points) to 1.7 min (bands at 263 k-points) on 16 vCPUs, summing to 5.3 min.", "BoltzTraP2, band interpolation and Boltzmann transport (74 atoms, 4 bands, 547 irreducible k-points): 4 s on 4 vCPUs (AMD EPYC).", "Together these used 85 vCPU-minutes."]}}